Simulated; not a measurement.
{"formula": "LaCo3B2", "space_group": "P6/mmm", "property": "magnetic ground state among collinear orders", "method": {"name": "r²SCAN", "program": "dft", "known_error": "On metals of V to Ni other than oxides and halides in our tests, it told rightly whether a magnet has a net moment or is an antiferromagnet in 82 of 96, made strong magnets' net moments 14% too large on average, and gave moments to 13 of 22 that have no magnetic order. Its competing phases and elements may have used any of our builds. Put on one zero, their energies agreed within 0.13 meV per atom in nine of ten, but about one magnetic run in fifty ended in another state."}, "notes": ["The moments are spins alone, and a site's is that within a sphere whose radius is about 0.4 of its atom's shortest bond.", "r²SCAN puts the magnetic metals Cr, Fe and Co too low in energy beside many of their compounds, so one that has been made can seem unstable, most of all where that element is among its competing phases.", "Plain r²SCAN's moments in the antiferromagnetic metals that we tested were about right where the measured ones are large, but 1 to 2 μB too high where those are about 2 μB or less. Plain r²SCAN also gives moments, small or large, to many metals that have no magnetic order."], "caution": "Some of these results are doubtful; see the notes after them.", "structure": {"cell": {"a": 5.182, "c": 2.942}, "sites": [["La", "1a", 0, 0, 0], ["Co", "3g", 0.5, 0, 0.5], ["B", "2c", "1/3", "2/3", 0]], "relaxed_in": "r²SCAN", "starting_structure": "a calculated one from the Open Quantum Materials Database"}, "values": {"magnetic_order": "antiferromagnetic", "kind_of_order_is_decided_in_this_method": true, "net_moment_μB_per_formula_unit": 0.0, "site_moments_μB": {"Co": [0.72, -0.72, 0.67, -0.67]}, "list_of_orders": [{"order": "the ground state's order (spins opposed in 2/3 of the Co–Co pairs at 2.59 Å and 1/3 at 4.48 Å)", "energy_meV_per_magnetic_atom": -26}, {"order": "spins opposed in 2/3 of the Co–Co pairs at 2.59 Å and 2/3 at 4.48 Å", "energy_meV_per_magnetic_atom": -17.3}, {"order": "spins opposed in 1/3 of the Co–Co pairs at 2.59 Å and 2/3 at 4.48 Å", "energy_meV_per_magnetic_atom": -14.8}, {"order": "parallel spins (0.4 μB on Co)", "energy_meV_per_magnetic_atom": 0}]}, "ground_state": {"method": "r²SCAN", "program": "dft", "energy_above_hull_meV_per_atom": 92}, "notes_on_the_results": {"notes": ["By their coarse meshes of k-points, the list's energies can be several meV off.", "Spins are opposed in 2/3 of the Co–Co pairs at 2.59 Å and in none at 2.94 Å. The spins form (110) layers 1.3 Å apart, two up and two down.", "This is the lowest state found from nine collinear starts. The list's distances and energies, per Co, are from rougher runs with fewer k-points, on the structure relaxed from parallel spins. With the two compared states relaxed and with the full k-points, this state lies 25 meV per Co below parallel spins. The list leaves out the state without moments, which lies at +39.", "By our own fit to the orders' energies, the Co–Co pairs at 2.59 Å favour opposed spins, yet this order has 1/3 of them parallel. So a non-collinear order, which this search leaves out, may be lower."]}}